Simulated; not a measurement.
{"formula": "Bi3AlO6", "space_group": "Cmc2_1", "property": "piezoelectric response", "method": {"name": "r²SCAN, from the Berry phases and stresses of strained cells, the Born charges and the vibrations at Γ, at 0 K", "program": "dft", "known_error": "In our tests of r²SCAN on three crystals like wurtzite, d₃₃ was 2 to 20% from the measured one, and a soft crystal's coefficients, or those whose electrons' and atoms' parts largely cancel, can be much further off."}, "notes": ["The values leave out spin–orbit coupling.", "The remaining notes are on the crystal's structure and ground state.", "With spin–orbit coupling a gap in r²SCAN is usually too narrow, so it needn't be nearer the real one than the gap without."], "caution": "Some of these results are doubtful; see the notes after them.", "values": {"largest_longitudinal_e_C_per_m2": null, "largest_longitudinal_d_pC_per_N": null, "largest_shear_d_pC_per_N": null, "size_of_hydrostatic_d_pC_per_N": null, "largest_longitudinal_g_mV_m_per_N": null, "largest_thickness_coupling_k2_percent": null, "largest_shear_thickness_coupling_k2_percent": null, "largest_clamped_film_e31f_C_per_m2": null, "largest_harvesting_figure_GPa": null, "e_C_per_m2": null, "d_pC_per_N": null}, "structure": {"cell": {"a": 9.379, "b": 11.699, "c": 5.453}, "sites": [["Bi", "4a", 0, 0.1037, 0], ["Bi", "8b", 0.1919, 0.3851, -0.0128], ["Al", "4a", 0, 0.3031, 0.5456], ["O", "4a", 0, 0.2757, 0.2301], ["O", "4a", 0, 0.4387, 0.6906], ["O", "8b", 0.1574, 0.246, 0.6874], ["O", "8b", 0.1538, 0.028, 0.2507]], "relaxed_in": "r²SCAN", "starting_structure": "a calculated one from the Alexandria database"}, "ground_state": {"method": "r²SCAN", "program": "dft", "energy_above_hull_meV_per_atom": 85, "magnetic_order": "none"}, "notes_on_the_results": {"notes": ["No reliable coefficients were found. A vibration at Γ is imaginary, at 121i cm⁻¹, so in r²SCAN the crystal would distort, unless zero-point motion or heat holds it. The response to a strain is given only at a minimum. That vibration's kinetic energy is 79% O and 17% Bi. Moving the atoms along the vibration at 121i cm⁻¹ would lower the space group to Cc.", "The remaining notes are on the crystal's structure and ground state.", "Without spin–orbit coupling, a wide gap in r²SCAN of an oxide of Bi is typically within about 10% of the measured edge of absorption."]}, "run_times": {"this_property": ["r²SCAN DFPT Γ-point phonons, permittivity and Born charges with their ground state (20 atoms, 32 k-points, further k-points of its own for the field's response): 60 s on 16 vCPUs (AMD EPYC)."]}}